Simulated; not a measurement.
{"formula": "EuVF6", "space_group": "R-3", "property": "magnetic ordering temperature, exchange couplings and magnons", "method": {"name": "r²SCAN+U (U = 5.4 eV on Eu and 1 eV on V) linear response, with a classical Monte Carlo", "program": "The DFT code and UppASD 6.0.2", "known_error": "Our tests had too few crystals with such spins to give its error."}, "notes": ["These values belong to the calculated collinear order, which may well not be the real one, and another order would have others.", "The spins are turned slightly, with all the electrons free to relax, and the energy is mapped on E = −Σ J e·e over pairs of unit vectors, so a positive J favours parallel spins.", "The response is on a k-mesh of 252 points, with 92 empty bands and a smearing of 0.05 eV.", "The Curie–Weiss temperature is much rougher than an ordering temperature, and can have the wrong sign where couplings compete.", "The remaining notes are on the crystal's structure and ground state.", "r²SCAN can make the volume of a compound of divalent Eu 5% too small. It also binds trivalent Eu too weakly, by about 0.6 eV for each Eu atom beyond its usual error, in our test against measurement.", "r²SCAN+U can choose the wrong magnetic order, or give one to a crystal that really has none."], "caution": "Some of these results are doubtful; see the notes after them.", "values": {"curie_temperature_K": null}, "structure": {"cell": {"a": 5.39, "c": 14.739}, "sites": [["Eu", "3a", 0, 0, 0], ["V", "3b", 0, 0, 0.5], ["F", "18f", 0.0362, 0.3909, 0.2425]], "relaxed_in": "r²SCAN+U (U = 1 eV on V)", "starting_structure": "a calculated one, made by putting other elements into a structure from the Materials Project or the Crystallography Open Database and relaxing it with the learned potential PET-OMat"}, "ground_state": {"method": "r²SCAN+U", "program": "dft", "energy_above_hull_meV_per_atom": 35, "magnetic_order": "ferromagnetic", "kind_of_order_is_decided_in_this_method": false}, "notes_on_the_results": {"notes": ["None of the figures below is given as a value, since its Eu has the moment of the trivalent ion, whose real orbital moment cancels its spin, so that the real crystal may lack the model's spins on Eu.", "In this calculation it is an insulator, with a gap of 0.17 eV. That is judged on a k-mesh, between whose points so narrow a gap may close. Its spins are Eu 6.13 and V 1.87 μB, with what they induce around them.", "The chief couplings in meV, each with the first atom's number of such neighbours: Eu–V +3.93 (4 at 3.96 Å), +2.38 (2 at 3.96 Å); V–V +0.12 (4 at 5.82 Å), −0.11 (2 at 5.82 Å), +0.09 to +0.14 (6 at 7.93 Å).", "All of one atom's couplings add up to: Eu +20.8, V +21.6 meV. The model fades them out between 7 and 14 Å, and each sum is of the faded ones, though the chief couplings are given whole. Pairs that the crystal's symmetry relates have different couplings in this order, which no Heisenberg model on a rigid lattice would give. One cause may be that the order strains the cell, so that the pairs' lengths differ from those listed by up to 0.09 Å. The couplings are therefore averaged for all but the magnons, and then add up to: Eu +20.8, V +21.6 meV.", "In the model this order is stable against every small turn, so no spiral, canting or other order lies lower.", "In a classical Monte Carlo (UppASD) it orders at 61 K, against 82 K in mean field. The Curie–Weiss temperature is +46 K for these classical spins.", "Magnons, by UppASD's linear spin-wave theory without anisotropy: their band is 29 meV wide, and the stiffness D of ħω = Dq² is 29 meV Å², the geometric mean of three principal values that run from 20 to 38. That is an exchange stiffness A of 0.75 pJ/m.", "In our tests this response put near neighbours' couplings up to about 4 meV too far in favour of the order that it started from. With couplings as weak as these, that can decide whether the order is stable, and raise its temperature and its magnons' energies and speeds.", "The remaining notes are on the crystal's structure and ground state.", "The crystal's relaxation moved far from the starting structure.", "Its Eu has a moment of about 6 μB, which marks it as trivalent, or nearly so. The real trivalent ion has no moment in its ground state, since its orbital moment, which is left out here, cancels its spin. r²SCAN+U also puts its one empty majority-spin 4f level at or just above the Fermi level, which closes any real gap or makes it far too narrow.", "The magnetic order is undecided, since the lowest states are too close to rank with confidence.", "In its magnetic order, a distortion strains the crystal by up to 2.5% and shifts atoms by up to 0.06 Å, which is averaged out in the structure that is given.", "r²SCAN puts europium's filled 4f states too high, which often closes a gap, and then makes its magnetic order unreliable. In that functional the crystal's electrons nearly fill whole bands, so the real one may well be a semiconductor."]}, "run_times": {"this_property": ["r²SCAN+U single point (8 atoms, 5×5×5 k-mesh, spin-polarised, light settings): 42 s on 4 vCPUs (Intel Xeon).", "r²SCAN+U single point with exchange couplings (8 atoms, 252 k-points, spin-polarised): 15 min on 16 vCPUs (Intel Xeon).", "UppASD, classical Heisenberg Monte Carlo temperature scan with the model's ground state and spin waves (2 spins and 186 couplings per cell, supercells of some thousands of spins): 14 s on 16 vCPUs (Intel Xeon).", "Together these used 4.2 vCPU-hours."]}}